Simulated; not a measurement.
{"formula": "Na2ScMoO4", "space_group": "P2/m", "property": "Bader charges", "method": {"name": "r²SCAN+U (U = 2.7 eV on Mo), with Bader's analysis of the density", "program": "our DFT code", "known_error": "In our tests on over 100 crystals, our DFT code's and VASP's mean charges of an element differed by 0.01 e in the median, and by about 0.3 e at most, in perchlorates, where our DFT code's match a calculation with all the electrons."}, "notes": ["A Bader charge is not an oxidation state: in a salt it's usually smaller, and in an alloy it also counts how the atoms share the space.", "Our own script averages the atoms' charges, and gives any maximum of the density on a bond between two like atoms of a non-metal or metalloid to those atoms.", "The remaining notes are on the crystal's structure and ground state.", "The gap in r²SCAN+U may be too narrow, but a U on Mo or W can also open a gap in a crystal that is really a metal.", "r²SCAN+U can choose the wrong magnetic order, or give one to a crystal that really has none."], "caution": "The crystal's structure or ground state is in some doubt; see the notes after the results.", "values": {"mean_charges_e": {"Na": 0.87, "Sc": 2.05, "Mo": 1.86, "O": -1.41}, "mean_basin_volumes_Å3": {"Na": 7.8, "Sc": 8.3, "Mo": 12.7, "O": 14.2}}, "structure": {"cell": {"a": 5.483, "b": 3.149, "c": 5.7, "beta": 108.61}, "sites": [["Na", "1a", 0, 0, 0], ["Na", "1e", 0.5, 0.5, 0], ["Sc", "1f", 0, 0.5, 0.5], ["Mo", "1g", 0.5, 0, 0.5], ["O", "2m", 0.2315, 0, 0.7073], ["O", "2n", 0.2578, 0.5, 0.2888]], "relaxed_in": "r²SCAN+U (U = 2.7 eV on Mo)", "starting_structure": "a calculated one from the Alexandria database"}, "ground_state": {"method": "r²SCAN+U", "program": "our DFT code", "energy_above_hull_meV_per_atom": 0, "magnetic_order": "antiferromagnetic"}, "notes_on_the_results": {"notes": ["The remaining notes are on the crystal's structure and ground state.", "A U works against bonds between atoms of Mo or W, and favours moments in their place. In this crystal, atoms of Mo or W have moments, and their polyhedra share edges or faces. Not all such neighbours really bond. But if these do, their moments, their couplings and the gap may be false, and a form with shorter bonds may be more stable. An oxide may also seem much more stable than it is: of 36 with such moments, the U lowered the energy above the hull in 28, and by over 100 meV per atom in 11."]}, "run_times": {"this_property": ["Our DFT code, r²SCAN+U single point with Bader charges (16 atoms, 192 k-points, spin-polarised): 16 s on 16 vCPUs (Intel Xeon)."]}}